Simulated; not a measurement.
{"property": "capture of carriers at a defect's level", "host": "diamond", "formula": "C", "space_group": "Fd-3m", "defect": "Al on a site of C next to a vacancy of C", "symbol": "Al_C–v_C", "level": "(-1/-2)", "series": ["Capture at the levels of Al_C–v_C in diamond", "Capture at the (-1/-2) level of Al_C in diamond, alone and with a neighbouring defect", "Capture at the (-1/-2) level of v_C in diamond, alone and with a neighbouring defect"], "method": "Every value is calculated by DFT, and not measured, in our plane-wave PAW DFT code. Each is under its method's name: the screened hybrid HSE06; DD-r²SCAN, which is r²SCAN with a share of 1/ε∞ = 0.173 of unscreened exact exchange; the middle-range hybrid HISS; or plain r²SCAN, whose gap is too narrow. The cell has 216 sites, on r²SCAN's lattice, with a shifted 2×2×2 k-mesh and smooth cutoffs centred on 390 eV (HSE06, DD-r²SCAN, HISS and r²SCAN). Each charge's start came from a search of many sites, shapes and spins in r²SCAN and HSE06, on an earlier build. HSE06 relaxed those starts. To find two states that a downhill path joins, one charge's structure is then given the other charge and relaxed. Each method relaxed both states at those spins, and followed each along the line through the minima, with closed shells kept unpolarised. Lower electronic states were searched for at both minima's structures, and not at the other points. The points take a looser SCF tolerance than the default, which moved a test's energy by under 0.2 meV. Where the carrier leaves its orbital on the defect, the difference of the two curves is extended as a straight line. Levels have Kumagai and Oba's correction (Phys. Rev. B 89, 195205), and count from that method's own band edges. Cross-sections follow Alkauskas, Yan and Van de Walle (Phys. Rev. B 90, 075202), on each method's anharmonic curves. All take HSE06's electron–phonon coupling with the bands within 26 meV of the edge, uncorrected for the cell's charge, and a point charge's Sommerfeld factor at HSE06's harmonic mean mass. That analysis is by our own code. There is no spin–orbit coupling, dispersion term, vibrational entropy or narrowing of the gap by vibrations.", "lab_check": {"result": "This kind missed most of the marks that were set before it was compared with measurements. Only its levels passed. The figures are HSE06's, mostly for Si, Ge and GaN, and no gate oxide or silicon nitride was checked.", "levels": "Passed in HSE06 and DD-r²SCAN, and missed in the other two. 55 of 57 were found, and missed by 0.13 eV on average (10% of the gap), and by up to 0.67. DD-r²SCAN's missed by 0.13, HISS's by 0.18 and r²SCAN's by 0.28. Differences within a host missed by 0.14 eV, which is 90% of their mean size, though those over 0.2 eV had the right sign in 93% of pairs. The only three in oxides (Ga₂O₃ and ZnO) were all about 0.4 eV too shallow (34 to 71% of their depth). HSE06's gaps of GaN and AlN are 8% too narrow, and the other hybrids' 5 to 16% too wide. Oxides' gaps may be further off.", "relaxation_energies": "Missed. 20 were too large by 0.17 eV on average (53% of the measured mean), as an offset and not a factor, and the other hybrids' were larger still. In GaN about 0.07 eV of that comes from how the measured ones are defined. Changes within a host were good to 28%, and those over 0.1 eV had the right sign in 96% of pairs. Ten phonon energies were 37% too low, largely as they leave out the ions beyond the cell.", "light": "Missed. All 16 energies were too low, by 0.45 eV on average (17%; DD-r²SCAN's missed by 12% and HISS's by 11%) and by up to 1.3 in ZnO, though changes over 0.2 eV within a host all had the right sign. Ten widths in GaN were within 11% on average, but their order was unreliable.", "cross_sections": "Missed badly. 30 of 44 got a value. The 16 that release under three times their relaxation energy were off by a median factor of 10, and by up to 10⁵. The other 14 were off by a median factor of about 6,000, and by up to 10¹⁰ or more, nearly all too low, as were all 7 at attractive centres.", "barriers": "Missed. The cross-sections' own had a value for only 11, which missed by 0.02 eV on average, or as much as their size. Of the 16 classical barriers on the curves, 8 were under 0.1 eV, and the rest were 0.12 to 2.3 eV. So a high barrier or a small cross-section here doesn't show that the real capture is slow."}, "known_error": "A random sample, of 69 levels of 25 defects, was repeated in HSE06 in a cell about twice as large, at one k-point. In gaps over 2 eV the levels moved by 0.3% of the gap on average, the relaxation energies by 1.5% of their mean and the barriers by 5% of theirs. In narrower gaps those were 1.3%, 7% and 27%, the last mostly in a few cases. Cross-sections typically moved under twofold, but at worst by over 10⁵ (in Ge). By the later, fuller set of those repeats, about one in nine distances between the minima, and one in seven Huang–Rhys factors, moved by 10% or more. Searching 26 crossings in all coordinates changed their barriers by about 20% of their mean, and lowered 5 by over 0.1 eV. In a small cell, VASP's HSE06 repeated 172 sums of the two relaxation energies to 0.3% of their mean in the wider gaps, and to 0.5% in the narrower. In one more it ended in another electronic state, and was 55% higher. A barrier that rests on an extended curve is rough. Searching 61 defects again, with three times the random moves, found a lower state at 7 of their 183 stable charges (4%).", "definitions": "Q is the mass-weighted distance along the straight line from the higher charge's minimum (x = 0) to the lower's (x = 1). A charge's relaxation energy is its energy at the other's structure above its own minimum. Its phonon energy is from the cell's curvature along Q about that minimum, and its Huang–Rhys factor counts the phonons in its relaxation. A barrier on the curves is the least classical energy at which the two states meet, with the carrier at its band's edge. Tunnelling or a crossing off the line can make a real activation energy far lower, and a repulsive centre's field adds to it. Marcus's is (released − λ)²/4λ, for the mean relaxation energy λ, where the two are within twofold. A capture is inverted if it releases more than the final charge's relaxation energy. Light's energies are vertical ones, between the level and that band's edge. They're given where they lie in the gap and both charges keep the carrier on the defect, and don't show that it glows. A width is at half height, for a Gaussian. It takes one vibration along the line for all those in the cell, and so is narrower than they would give wherever soft and stiff ones both take part. A cross-section is for direct capture by many phonons alone, into one final structure, and is the coefficient over √(3kT/m), with the density-of-states mass. It leaves out capture through excited or hydrogen-like states, other vibrations, Auger capture and light, so a real one can be far larger. The carrier is taken to be in its band, though many oxides trap holes by themselves. A host's atom between the sites, with an empty site beside it, has sometimes just swung aside by about 1 Å, with its bonds whole. A small v is a vacancy.", "notes_with_values_in_HSE06_unless_they_name_another_method": ["Some of these results are doubtful; see the notes after them."], "band_gap_eV": {"HSE06": 5.29, "DD-r²SCAN": 5.59, "HISS": 6.02, "r²SCAN": 4.36}, "level_above_valence_band_eV": {"HSE06": 2.84, "DD-r²SCAN": 2.94, "HISS": 3.14, "r²SCAN": 2.41}, "distance_between_the_minima_u½Å": {"HSE06": 0.24, "DD-r²SCAN": 0.6, "HISS": 0.64, "r²SCAN": 0.17}, "longest_move_of_an_atom_Å": {"HSE06": 0.02, "DD-r²SCAN": 0.1, "HISS": 0.1, "r²SCAN": 0.02}, "states": [{"charge": -1, "net_spin_μB": 2, "structure_in_HSE06": "One Al lies about midway between a 4-fold site of C and a 4-fold site of C, both empty, with 6 C at 2.02 Å.", "relaxation_energy_eV": {"HSE06": 0.06, "DD-r²SCAN": 0.07, "HISS": 0.15, "r²SCAN": 0.04}, "phonon_energy_meV": {"HSE06": 95, "DD-r²SCAN": 46, "HISS": 59, "r²SCAN": 99}, "Huang_Rhys_factor": {"HSE06": 0.64, "DD-r²SCAN": 1.6, "HISS": 2.5, "r²SCAN": 0.36}}, {"charge": -2, "net_spin_μB": 1, "structure_in_HSE06": "One Al lies about midway between a 4-fold site of C and a 4-fold site of C, both empty, with 6 C at 2.00 to 2.03 Å.", "relaxation_is_a_rough_one_from_an_extended_curve_in": "r²SCAN", "relaxation_energy_eV": {"HSE06": 0.06, "DD-r²SCAN": 0.13, "HISS": 0.26, "r²SCAN": 0.03}, "phonon_energy_meV": {"HSE06": 96, "DD-r²SCAN": 55, "HISS": 75, "r²SCAN": 95}, "Huang_Rhys_factor": {"HSE06": 0.64, "DD-r²SCAN": 2.4, "HISS": 3.4, "r²SCAN": 0.34}}], "electron_capture": {"reaction": "Al_C–v_C(-1) + e⁻ → Al_C–v_C(-2)", "centre": "repulsive", "energy_released_eV": {"HSE06": 2.45, "DD-r²SCAN": 2.64, "HISS": 2.88, "r²SCAN": 1.95}, "barrier_rests_on_an_extended_curve_in": "HSE06, DD-r²SCAN, HISS and r²SCAN", "barrier_on_the_curves_eV": {"HSE06": "over 2.5", "DD-r²SCAN": "over 2.5", "HISS": "over 2.5", "r²SCAN": "over 2.5"}, "Marcus's_barrier_eV": {"HSE06": "over 2.5", "DD-r²SCAN": "over 2.5", "HISS": "over 2.5", "r²SCAN": "over 2.5"}, "emitted_light_eV": {"HSE06": 2.39, "DD-r²SCAN": 2.51, "HISS": 2.62}, "its_width_at_0_K_eV": {"HSE06": 0.18, "DD-r²SCAN": 0.22, "HISS": 0.34}, "absorbed_light_that_frees_the_carrier_eV": {"HSE06": 2.51, "DD-r²SCAN": 2.72, "HISS": 3.03, "r²SCAN": 1.98}, "doubts_on_the_cross_section": "In HSE06 the capture releases over three times its relaxation energy, where one vibration gives far too little, and other routes usually take over.", "direct_multiphonon_cross_section_at_300_K_cm²": {"HSE06": "under 1e-24", "DD-r²SCAN": "under 1e-24", "HISS": "under 1e-24", "r²SCAN": "under 1e-24"}, "in_HSE06": {"coupling_eV_per_u½Å": 0.023, "coupling_taken_at": "Al_C–v_C(-2)", "Sommerfeld_factor_at_300_K": 0.00065}}, "hole_capture": {"reaction": "Al_C–v_C(-2) + h⁺ → Al_C–v_C(-1)", "centre": "attractive", "energy_released_eV": {"HSE06": 2.84, "DD-r²SCAN": 2.94, "HISS": 3.14, "r²SCAN": 2.41}, "barrier_on_the_curves_eV": {"HSE06": "over 2.5", "DD-r²SCAN": "not found, as the level stops moving", "HISS": "not found, as the level stops moving", "r²SCAN": "over 2.5"}, "Marcus's_barrier_eV": {"HSE06": "over 2.5", "DD-r²SCAN": "over 2.5", "HISS": "over 2.5", "r²SCAN": "over 2.5"}, "emitted_light_eV": {"HSE06": 2.78, "DD-r²SCAN": 2.87, "HISS": 2.99, "r²SCAN": 2.38}, "its_width_at_0_K_eV": {"HSE06": 0.18, "DD-r²SCAN": 0.1, "HISS": 0.16, "r²SCAN": 0.14}, "absorbed_light_that_frees_the_carrier_eV": {"HSE06": 2.9, "DD-r²SCAN": 3.07, "HISS": 3.4}, "doubts_on_the_cross_section": "In HSE06 the capture releases over three times its relaxation energy, where one vibration gives far too little, and other routes usually take over. The coupling is that of one of several orbitals of nearly the same energy, so the carrier's own may differ. An attractive centre often captures much faster through its hydrogen-like states.", "direct_multiphonon_cross_section_at_300_K_cm²": {"HSE06": "under 1e-24", "r²SCAN": "under 1e-24"}, "in_HSE06": {"coupling_eV_per_u½Å": 0.025, "coupling_taken_at": "Al_C–v_C(-1)", "Sommerfeld_factor_at_300_K": 32.0}}, "agreement_between_methods": {"the_level_lies": {"in the gap's upper half": "HSE06, DD-r²SCAN, HISS and r²SCAN"}, "the_lower_barrier_on_the_curves_is": {"neither, within 0.05 eV or both too high": "HSE06 and r²SCAN"}, "the_electron's_capture_is": {"inverted": "HSE06, DD-r²SCAN, HISS and r²SCAN"}, "the_hole's_capture_is": {"inverted": "HSE06, DD-r²SCAN, HISS and r²SCAN"}, "range_of_λ_among_the_hybrids_as_percent_of_its_mean": 116}, "atoms_in_HSE06": {"orbital_that_takes_the_carrier": "By Löwdin's projections at x = 0.5 and one k-point, which can make like atoms differ, it has 18% on C4 (mostly p), 18% on C1 (mostly p), 18% on C3 (mostly p) and 17% on C2 (mostly p), and 6% on the half of the atoms that is furthest from the defect.", "bonds_and_near_distances_that_change_most_Å_from_-1_to_-2": ["C4–Al1 2.022 → 2.003", "C3–Al1 2.021 → 2.004", "C1–Al1 2.019 → 2.003", "C2–Al1 2.019 → 2.004", "C3–C6 1.512 → 1.503", "C5–C2 1.512 → 1.503"], "columns": "atom | place at x = 0, in Å from the defect's middle | move to x = 1, in Å | moments at x = 0 and 1, in μB", "nearest_atoms": ["Al1 | 0.00 0.00 0.00 | 0.00 0.00 0.00 | 0.11 0.06", "C1 | -0.55 -1.37 1.37 | 0.00 0.00 -0.02 | 0.19 0.04", "C2 | 1.37 0.55 1.37 | 0.00 0.00 -0.02 | 0.19 0.05", "C3 | -1.38 -0.55 -1.38 | 0.00 0.00 0.02 | 0.20 0.05", "C4 | 0.55 1.38 -1.38 | 0.00 0.00 0.02 | 0.20 0.04", "C5 | 2.25 1.37 0.45 | 0.01 0.01 0.01 | 0.02 0.00", "C6 | -2.25 -1.37 -0.45 | -0.01 -0.01 -0.01 | 0.02 0.00"]}, "curves_in_HSE06": {"columns": "x | Q in u½Å | the cell's energy in eV above its own minimum, of Al_C–v_C(-1) | of Al_C–v_C(-2). Brackets mark a point that the curve leaves out, as one charge's electrons are changing their state there or before it, and a dash one that wasn't obtained.", "points": ["-6.68 | -1.59 | 2.574 | –", "-4.87 | -1.15 | 1.394 | –", "-3.16 | -0.75 | 0.596 | (0.648)", "-1.51 | -0.36 | 0.138 | 0.383", "0.00 | 0.00 | 0.000 | 0.061", "0.50 | 0.12 | 0.015 | 0.015", "1.00 | 0.24 | 0.061 | 0.000", "2.51 | 0.60 | 0.388 | 0.142", "4.10 | 0.97 | 1.043 | 0.603", "5.71 | 1.35 | 2.035 | 1.403", "7.39 | 1.75 | 3.430 | 2.603"]}, "host_crystal": {"primitive_cell_Å": ["0.0000 1.7799 -1.7799", "-1.7799 -1.7799 0.0000", "0.0000 1.7799 1.7799"], "supercell_matrix": [[-3, 0, 3], [-3, 0, -3], [-3, -6, -3]], "nearest_image_Å": 10.7, "means_over_directions_in_r²SCAN": {"optical_permittivity": 5.78, "static_permittivity": 5.78}, "masses_of_one_band_and_valley_in_HSE06": {"electron": {"density_of_states": 0.48, "harmonic_mean": 0.37}, "hole": {"density_of_states": 0.61, "harmonic_mean": 0.33}}}, "notes_on_the_results": {"notes_with_values_in_HSE06_unless_they_name_another_method": ["In DD-r²SCAN and HISS the level stops moving along the line before it reaches the valence band. An excited state, which an extended curve may follow, or other motions could still take it there, so this doesn't show that holes are captured slowly.", "In HISS the carrier moves to other atoms on the way to the valence band, and the curves follow it. Its first orbital might still reach the band."]}, "run_times": ["HSE06 relaxation and search for lower electronic states in our DFT code, 3 runs (215 atoms): 26 to 60 s each on one H100.", "HSE06 in our DFT code: both charges' relaxations, the points of both curves, and the searches for lower electronic states (215 atoms): 224 s on one H100.", "HSE06 relaxation of the perfect supercell, and band edges in the primitive cell, in our DFT code (216 atoms): 9 s on one H200.", "HSE06 electron–phonon couplings with the band edges in our DFT code (215 atoms): 130 s on one H100.", "DD-r²SCAN in our DFT code: both charges' relaxations, the points of both curves, and the searches for lower electronic states (215 atoms): 293 s on one H100.", "DD-r²SCAN relaxation of the perfect supercell, and band edges in the primitive cell, in our DFT code (216 atoms): 15 s on one H200.", "HISS in our DFT code: both charges' relaxations, the points of both curves, and the searches for lower electronic states (215 atoms): 271 s on one H100.", "HISS relaxation of the perfect supercell, and band edges in the primitive cell, in our DFT code (216 atoms): 27 s on one H200.", "r²SCAN in our DFT code: both charges' relaxations, the points of both curves, and the searches for lower electronic states (215 atoms): 1,199 s on 32 vCPUs (AMD EPYC 9755).", "r²SCAN relaxation of the perfect supercell, and band edges in the primitive cell, in our DFT code (216 atoms): 27 s on 32 vCPUs (Intel Xeon)."]}